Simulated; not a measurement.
{"formula": "AlO(OH)", "space_group": "Pnma", "property": "spin–orbit splittings at the band edges", "method": {"name": "r²SCAN with spin–orbit coupling", "program": "dft", "known_error": "In our tests on 11 semiconductors with no atom heavier than tellurium, r²SCAN's split-off energies were typically 5% under the measured ones (in Carrier and Wei, arXiv:cond-mat/0403409), while its gaps are usually too narrow, and its spin splittings have had only one test against measurement (Sakano et al., arXiv:1205.3005)."}, "notes": ["The bands, and so the gap, were made self-consistent with spin–orbit coupling, with no atom moved.", "The crystal has an inversion, which with time reversal keeps every level twofold, so no band's spins are split.", "The remaining notes are on the crystal's structure and ground state.", "The gap in r²SCAN is typically 20 to 30% too narrow, by our tests."], "values": {"r²SCAN_gap_without_the_coupling_eV": 6.58, "r²SCAN_gap_with_the_coupling_eV": 6.58, "valence_top_at": "Γ", "conduction_bottom_at": "Γ", "valence_spin_splitting_meV": 0, "valence_spin_splitting_coefficient_α_eV_Å": 0, "conduction_spin_splitting_meV": 0, "conduction_spin_splitting_coefficient_α_eV_Å": 0}, "structure": {"cell": {"a": 9.417, "b": 2.843, "c": 4.398}, "sites": [["Al", "4c", 0.1443, 0.25, 0.0466], ["O", "4c", 0.3014, 0.25, 0.7901], ["O", "4c", 0.4462, 0.25, 0.3035], ["H", "4c", 0.4114, 0.25, 0.0899]], "relaxed_in": "r²SCAN", "starting_structure": "a measured one from the Crystallography Open Database"}, "ground_state": {"method": "r²SCAN", "program": "dft", "energy_above_hull_meV_per_atom": 0, "magnetic_order": "none"}, "notes_on_the_results": {"notes": ["Without the coupling, neither edge is a threefold level that lies clear of the other bands, so no split-off energy is given."]}, "run_times": {"this_property": ["r²SCAN+SOC single point with band energies (16 atoms, 80 k-points, with a search for the band edges over many further k-points): 7 s on 16 vCPUs (AMD EPYC)."]}}